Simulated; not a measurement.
{"formula": "Fr3(HSeO4)(SeO4)", "space_group": "Cm", "property": "refractive index and optical absorption", "method": {"name": "r²SCAN by independent particles, moved to HSE06's gap, without excitons, local fields, phonons or spin–orbit coupling", "program": "dft", "known_error": "In our tests on 54 crystals with direct gaps over 1.2 eV, it missed the refractive index measured below the gap by 3% on average, while Abbe numbers were about a quarter too high, and absorption near the edge was often only half the measured."}, "notes": ["The remaining notes are on the crystal's structure and ground state.", "Nearly all the compounds of Fr from which the hull is built are copies of like elements' compounds, so a missing competing phase is likelier than usual.", "The gap in r²SCAN is typically 20 to 30% too narrow, by our tests."], "structure": {"cell": {"a": 11.146, "b": 6.535, "c": 8.562, "beta": 111.97}, "sites": [["Fr", "2a", 0, 0, 0], ["Fr", "2a", 0.1974, 0, 0.6006], ["Fr", "2a", 0.3958, 0, 0.2205], ["H", "2a", 0.6746, 0, 0.611], ["Se", "2a", 0.6278, 0, 0.8487], ["Se", "2a", 0.7688, 0, 0.3757], ["O", "2a", 0.4893, 0, 0.8709], ["O", "2a", 0.5875, 0, 0.6311], ["O", "2a", 0.7993, 0, 0.5833], ["O", "2a", 0.9059, 0, 0.3461], ["O", "4b", 0.1836, 0.293, 0.296], ["O", "4b", 0.2121, 0.2918, 0.9162]], "relaxed_in": "r²SCAN", "starting_structure": "a guess, made by putting other elements into another crystal's structure, with its cell estimated from like compounds, by learned potentials and a fit to DFT's volumes"}, "values": {"refractive_index_at_long_wavelengths": 1.65, "electronic_permittivity": 2.73, "refractive_index_at_589_nm": 1.67, "refractive_index_at_589_nm_by_polarisation": {"perpendicular to the ab plane": 1.65, "along b": 1.67, "along a": 1.69}, "birefringence_at_long_wavelengths": 0.041, "birefringence_at_589_nm": 0.043, "abbe_number": 58, "onset_of_direct_absorption_at_1_per_μm_eV": 6.32, "onset_above_band_gap_eV": 0.86, "onset_of_direct_absorption_at_10_per_μm_eV": 7.09, "direct_absorption_at_589_nm_per_μm": 0, "efficiency_of_an_ideal_solar_cell_0.5_μm_thick_by_direct_absorption_percent": 0.0}, "ground_state": {"method": "r²SCAN", "program": "dft", "energy_above_hull_meV_per_atom": 0, "magnetic_order": "none"}, "notes_on_the_results": {"notes": ["Every transition is moved up by 1.19 eV, which makes the least direct gap 5.50 eV, as in HSE06. The band gap in HSE06 is 5.46 eV, and without phonons nothing is absorbed between the two.", "The transition across r²SCAN's least direct gap, at Γ, is forbidden or nearly so: its Kane energy 2|p|²/m is under 0.01 eV. The first transition at that point whose mean Kane energy is 1 eV or more lies 0.82 eV higher.", "Direct absorption that is under 1 per μm, but can still matter in a thick piece, begins at the least direct gap of 5.50 eV.", "The polarisations' onsets lie close together: their spread, from where one reaches 1 per μm to where all do, is 0.07 eV.", "Up to 12 eV, the mean ε₂, smoothed by 0.1 eV, has peaks of 3.1 at 8.1 eV and 2.4 at 9.3 eV.", "The onsets share the error of HSE06's gap. In our tests on crystals other than halides to which it gave 4 to 6 eV, HSE06 missed 14 measured band gaps by 0.4 eV on average, nearly always too narrow, and 28 edges of absorption by as much, either way."]}, "run_times": {"this_property": ["HSE06 single point with band energies (14 atoms, 18 k-points, bands at 5 k-points): 36 s on 16 vCPUs (Intel Xeon).", "r²SCAN single point with independent-particle optics, 2 runs (14 atoms, 75 k-points): 81 s (1 k-point for the optics, 30 empty bands) and 13 min (56 empty bands, k·p interpolation between the k-points) on 4 vCPUs (Intel Xeon).", "Together these used 66 vCPU-minutes."]}}